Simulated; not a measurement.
{"material": "amorphous SiO₂/largely crystalline HfO₂ with an oxide layer of 75% Sr and 25% Sn", "family": "dipole layers between amorphous silica and largely crystalline hafnia", "design": {"dopant": "Sr", "codopant": "Sn", "share": 25}, "added_cations_1e14_per_cm2": {"Sn": 1.81, "Sr": 5.44}, "method": "Learned potentials made this structure. NEP89 quenched the two films, and PET-MAD relaxed them, and then, with every mass set to 25 u, melted the middle of the stack at 5000 K, held it at 3200 K for 4.5 ps, cooled it to 1400 K in 9 ps and then to 100 K, and relaxed it. r²SCAN at 500 eV (PAW, Γ point, dipole correction) then relaxed it for up to 12 steps, towards 0.12 eV/Å. Atoms tagged 0 stayed where the potentials put them, and those tagged 2 moved as one body. The undoped stacks' and crystalline oxides' values were calculated beforehand in the DFT code, with the same PAW files. A threshold shift is the vacuum step of a blank, which is the same stack with a layer of HfO₂, less this stack's.", "check_against_measurements": "This method missed its check: for six elements, differences between mean shifts were 0.32 V off, where 0.25 was allowed and predicting no change gives 0.44. That supports a large change's direction, and not its size. The other quantities are unchecked. No measured shift was compared for Sn. Measured with Sr alone, in other stacks: the most negative of five caps of unknown dose (Kirsch et al., Applied Physics Letters, 2008), whose shifts were 0.25 to 0.6 V in size (Sivasubramani et al., VLSI Symposium 2007).", "limits": "There is no silicon channel, gate metal or fixed charge, and the layer was put at the interface by hand. The potentials have no explicit long-range electrostatics. PET-MAD's energies favour large dipoles more than r²SCAN's do, so it probably exaggerates differences between layers. The slab's free faces can set its gap. The melt's height is fixed by an assumed volume for each oxide, which the added thickness mostly repeats.", "note": "This is one small glass. Its step scatters from glass to glass by 0.6 to 1.2 V, depending on the layer, so only the mean of many is a prediction. A state's shares are as the DFT code divides it among the atoms, and another division would give other shares.", "zero_of_the_shifts": "The blank only adds HfO₂ to HfO₂, which should shift nothing, yet its vacuum step lies 0.26 ± 0.05 V from that of the stack with no layer, for an unknown cause. So the zero of these shifts is unsure by about that much, and those from the blank were mostly more negative than the measured ones.", "threshold_shift_of_all_cells_V": {"mean": -0.89, "standard_error": 0.088, "cells": 121, "mean_from_the_stack_with_no_layer": -0.623}, "r2SCAN": {"vacuum_step_hafnia_less_silica_eV": 1.144, "slab_gap_eV": 0.371, "highest_filled_state_shares": {"O": 0.94, "Si": 0.0, "Hf": 0.04, "Sr": 0.02, "Sn": 0.0}, "lowest_empty_state_shares": {"O": 0.56, "Si": 0.01, "Hf": 0.01, "Sr": 0.01, "Sn": 0.41}, "threshold_shift_V": -2.821, "largest_force_left_eV_per_angstrom": 0.061, "dopants": {"Sn": {"effective_coordination_number": 4.43, "oxygen_bond_angstrom": 1.998, "share_of_its_oxygens_on_Si": 0.0, "share_of_its_oxygens_on_Hf": 1.0}, "Sr": {"effective_coordination_number": 4.84, "oxygen_bond_angstrom": 2.502, "share_of_its_oxygens_on_Si": 0.45, "share_of_its_oxygens_on_Hf": 0.59}}, "Si_O_Si_bridges": 45, "oxygens_on_one_Si": 6, "O_O_bonds": 0}, "structure_from_the_learned_potentials": {"cell_angstrom": [10.5, 10.5, 29.0], "elements": "O O O O Si O O Si Si Si O O Si O O O O Si Si O O O O O Si Si O Si O O O O O Si Si Si O Si Si Si Si O O O O O O Si O O O O O O O O O O Si Si Si O O Si O O Si O O O Si O O O Hf O O Hf O O O Hf O O Hf O Hf Hf O O O O Hf Hf Hf O O O Hf Hf O O O O O O O Hf Hf Hf Hf O O Hf Hf O O O O Hf O O Hf Hf O Hf O Hf O O O Hf O O O O O O Hf O O O O O Sr O Sn Sr O Sn O O Sr O Sr O O Sr Sr O O O", "tags": "010010111110011101101110100110101000000001110010011010100001000001101110212112121222212221121112211222222211111112221111121121121212121222221211111111111111111111", "positions_angstrom": [[6.782, 2.084, 7.39], [8.492, 8.58, 10.785], [2.41, 1.189, 8.188], [6.141, 0.869, 5.15], [1.906, 5.206, 11.968], [6.708, 7.78, 6.419], [6.231, 7.727, 14.516], [10.234, 0.872, 11.443], [0.004, 5.183, 9.714], [5.923, 8.593, 13.204], [10.145, 2.176, 12.359], [4.824, 8.987, 5.271], [7.979, 6.825, 6.837], [5.117, 2.521, 11.905], [4.65, 6.089, 9.878], [1.495, 5.181, 10.373], [10.348, 5.186, 8.072], [2.352, 0.491, 9.641], [8.509, 7.316, 9.794], [9.706, 1.882, 7.793], [1.224, 0.746, 10.759], [9.173, 7.806, 13.483], [9.9, 6.607, 10.167], [5.014, 4.557, 7.587], [4.787, 2.086, 10.394], [10.426, 5.354, 6.457], [1.465, 5.712, 6.005], [9.744, 3.779, 12.173], [2.187, 9.384, 9.241], [2.702, 5.34, 8.283], [9.69, 4.017, 10.514], [10.083, 3.88, 5.9], [8.556, 4.207, 13.078], [9.359, 0.531, 8.627], [7.016, 2.098, 5.777], [4.957, 0.007, 5.879], [5.346, 5.989, 5.329], [6.513, 0.741, 8.247], [1.21, 9.049, 7.911], [5.143, 7.518, 5.938], [9.977, 2.309, 6.246], [7.234, 6.357, 10.137], [9.893, 10.092, 12.353], [0.605, 4.552, 12.702], [9.336, 6.486, 5.961], [7.905, 10.429, 8.266], [3.705, 0.837, 10.417], [2.366, 6.455, 7.156], [0.948, 1.643, 5.911], [7.247, 9.5, 12.828], [6.038, 1.336, 9.673], [7.331, 5.355, 7.026], [2.167, 6.644, 12.592], [8.602, 1.874, 5.437], [4.185, 3.416, 9.633], [1.222, 7.476, 7.701], [6.362, 3.542, 5.377], [3.753, 7.246, 6.802], [2.174, 0.802, 6.591], [5.87, 6.273, 10.984], [5.979, 4.816, 6.307], [10.334, 9.829, 8.186], [5.356, 10.391, 7.476], [4.13, 4.898, 8.904], [1.809, 9.721, 6.563], [3.207, 4.253, 12.111], [4.711, 3.944, 12.632], [3.577, 0.885, 5.771], [9.268, 0.945, 10.161], [5.783, 5.038, 11.996], [8.735, 8.89, 12.421], [8.545, 7.534, 8.157], [7.606, 5.605, 22.023], [9.308, 6.965, 20.106], [2.354, 6.724, 22.32], [2.319, 6.981, 20.194], [5.855, 9.482, 20.003], [9.356, 1.473, 22.321], [9.384, 9.512, 20.05], [7.603, 8.131, 21.831], [3.506, 4.137, 17.835], [4.104, 4.141, 23.42], [4.096, 2.884, 21.837], [5.854, 8.097, 23.783], [2.353, 1.476, 22.321], [9.173, 6.139, 16.27], [5.856, 6.723, 22.315], [4.103, 9.39, 23.418], [2.356, 5.29, 23.85], [0.535, 9.782, 18.182], [5.681, 4.236, 19.656], [0.601, 8.131, 21.834], [7.632, 8.382, 19.747], [2.376, 0.397, 18.324], [3.971, 3.081, 19.636], [5.857, 5.289, 23.843], [0.602, 2.882, 21.838], [4.185, 9.601, 18.133], [3.654, 4.578, 15.901], [5.855, 1.473, 22.32], [9.355, 2.846, 23.791], [2.352, 8.098, 23.789], [5.854, 0.037, 23.846], [2.355, 0.039, 23.847], [4.104, 0.358, 22.027], [7.604, 2.881, 21.835], [9.36, 4.23, 19.903], [9.372, 5.761, 18.264], [7.573, 3.189, 19.665], [0.595, 3.182, 19.652], [5.832, 0.392, 18.497], [4.526, 9.373, 13.329], [2.628, 6.225, 16.279], [0.604, 9.386, 23.418], [7.605, 9.386, 23.416], [9.355, 0.036, 23.848], [5.58, 7.65, 11.789], [6.075, 0.179, 16.387], [5.944, 6.951, 20.214], [9.408, 0.452, 18.494], [7.485, 7.195, 18.094], [7.605, 0.356, 22.029], [2.259, 5.787, 18.426], [4.126, 8.314, 19.738], [9.353, 8.094, 23.786], [0.605, 8.402, 19.708], [0.561, 4.565, 18.054], [7.606, 4.139, 23.416], [5.898, 1.739, 20.191], [9.353, 5.288, 23.845], [2.321, 1.736, 20.164], [0.605, 4.138, 23.422], [0.635, 1.812, 18.138], [5.853, 2.849, 23.788], [2.304, 4.316, 19.971], [0.605, 0.355, 22.028], [0.606, 5.603, 22.029], [2.353, 2.848, 23.793], [9.356, 6.722, 22.316], [4.096, 8.133, 21.833], [9.322, 1.728, 20.136], [4.103, 5.607, 22.028], [7.526, 1.847, 18.129], [4.155, 6.82, 18.387], [8.16, 8.535, 16.003], [2.008, 3.775, 15.185], [7.433, 1.653, 15.973], [0.807, 1.789, 15.624], [4.879, 4.038, 14.201], [5.968, 5.794, 18.344], [5.556, 5.359, 16.455], [7.664, 4.591, 18.158], [4.111, 9.102, 15.802], [9.16, 0.547, 16.331], [3.149, 8.488, 11.642], [2.388, 9.468, 19.872], [4.14, 1.622, 18.271], [0.616, 5.945, 14.884], [7.221, 5.349, 14.721], [7.691, 9.793, 18.26], [0.62, 7.083, 18.199], [2.408, 0.238, 16.351]]}, "structure_after_r2SCAN": {"cell_angstrom": [10.5, 10.5, 29.0], "elements": "O O O O Si O O Si Si Si O O Si O O O O Si Si O O O O O Si Si O Si O O O O O Si Si Si O Si Si Si Si O O O O O O Si O O O O O O O O O O Si Si Si O O Si O O Si O O O Si O O O Hf O O Hf O O O Hf O O Hf O Hf Hf O O O O Hf Hf Hf O O O Hf Hf O O O O O O O Hf Hf Hf Hf O O Hf Hf O O O O Hf O O Hf Hf O Hf O Hf O O O Hf O O O O O O Hf O O O O O Sr O Sn Sr O Sn O O Sr O Sr O O Sr Sr O O O", "tags": "010010111110011101101110100110101000000001110010011010100001000001101110212112121222212221121112211222222211111112221111121121121212121222221211111111111111111111", "positions_angstrom": [[6.782, 2.084, 7.39], [8.492, 8.679, 10.591], [2.41, 1.189, 8.188], [6.141, 0.869, 5.15], [1.868, 5.118, 11.96], [6.708, 7.78, 6.419], [6.177, 8.143, 14.375], [10.248, 0.866, 11.416], [-0.045, 5.137, 9.722], [5.852, 8.856, 12.993], [10.199, 2.168, 12.34], [4.824, 8.987, 5.271], [7.979, 6.825, 6.837], [5.186, 2.545, 11.872], [4.653, 6.134, 9.826], [1.444, 5.005, 10.359], [10.348, 5.186, 8.072], [2.368, 0.495, 9.635], [8.534, 7.314, 9.765], [9.706, 1.882, 7.793], [1.227, 0.73, 10.735], [8.906, 7.788, 13.199], [9.916, 6.599, 10.168], [5.014, 4.557, 7.587], [4.802, 2.094, 10.382], [10.426, 5.354, 6.457], [1.465, 5.712, 6.005], [9.659, 3.736, 12.172], [2.206, 9.387, 9.221], [2.702, 5.34, 8.283], [9.546, 4.035, 10.53], [10.083, 3.88, 5.9], [8.467, 3.994, 13.168], [9.359, 0.531, 8.627], [7.016, 2.098, 5.777], [4.957, 0.007, 5.879], [5.346, 5.989, 5.329], [6.513, 0.741, 8.247], [1.21, 9.049, 7.911], [5.143, 7.518, 5.938], [9.977, 2.309, 6.246], [7.268, 6.36, 10.132], [9.874, 10.077, 12.295], [0.488, 4.568, 12.666], [9.336, 6.486, 5.961], [7.905, 10.429, 8.266], [3.708, 0.87, 10.406], [2.366, 6.455, 7.156], [0.948, 1.643, 5.911], [7.188, 9.731, 12.548], [6.046, 1.332, 9.67], [7.331, 5.355, 7.026], [2.113, 6.605, 12.464], [8.602, 1.874, 5.437], [4.195, 3.424, 9.627], [1.222, 7.476, 7.701], [6.362, 3.542, 5.377], [3.753, 7.246, 6.802], [2.174, 0.802, 6.591], [5.873, 6.327, 10.926], [5.979, 4.816, 6.307], [10.334, 9.829, 8.186], [5.356, 10.391, 7.476], [4.13, 4.898, 8.904], [1.809, 9.721, 6.563], [3.22, 4.224, 12.084], [4.748, 3.954, 12.587], [3.577, 0.885, 5.771], [9.272, 0.984, 10.151], [5.767, 5.103, 11.945], [8.625, 8.984, 12.213], [8.545, 7.534, 8.157], [7.489, 6.184, 21.51], [9.21, 7.579, 19.586], [2.237, 7.303, 21.807], [2.219, 7.578, 19.669], [5.754, 10.098, 19.504], [9.239, 2.051, 21.808], [9.256, 10.128, 19.526], [7.487, 8.71, 21.318], [3.444, 4.719, 17.426], [3.987, 4.719, 22.907], [3.979, 3.463, 21.324], [5.738, 8.676, 23.27], [2.237, 2.054, 21.808], [9.069, 6.59, 15.87], [5.74, 7.302, 21.802], [3.987, 9.968, 22.905], [2.24, 5.869, 23.336], [0.357, 10.3, 17.621], [5.571, 4.818, 19.192], [0.484, 8.709, 21.32], [7.513, 9.016, 19.254], [2.265, 0.943, 17.777], [3.857, 3.651, 19.185], [5.741, 5.868, 23.33], [0.486, 3.46, 21.326], [4.129, 10.177, 17.62], [3.674, 5.064, 15.533], [5.739, 2.052, 21.806], [9.238, 3.424, 23.278], [2.235, 8.676, 23.276], [5.738, 0.616, 23.333], [2.239, 0.618, 23.334], [3.987, 0.937, 21.514], [7.487, 3.46, 21.322], [9.289, 4.805, 19.421], [9.307, 6.294, 17.88], [7.475, 3.796, 19.2], [0.524, 3.722, 19.152], [5.659, 0.996, 18.037], [4.414, 9.545, 12.999], [2.627, 6.756, 15.785], [0.488, 9.965, 22.905], [7.488, 9.964, 22.903], [9.239, 0.614, 23.335], [5.61, 7.725, 11.691], [5.746, 0.915, 15.744], [5.829, 7.565, 19.681], [9.339, 1.018, 18.029], [7.39, 7.817, 17.622], [7.489, 0.935, 21.516], [2.171, 6.356, 17.981], [4.014, 8.899, 19.253], [9.237, 8.673, 23.273], [0.487, 8.957, 19.203], [0.498, 5.114, 17.543], [7.49, 4.718, 22.903], [5.832, 2.32, 19.628], [9.237, 5.867, 23.332], [2.182, 2.321, 19.626], [0.489, 4.716, 22.909], [0.524, 2.338, 17.58], [5.737, 3.427, 23.274], [2.193, 4.9, 19.503], [0.489, 0.933, 21.515], [0.49, 6.182, 21.516], [2.237, 3.427, 23.28], [9.24, 7.301, 21.803], [3.979, 8.712, 21.32], [9.174, 2.316, 19.575], [3.987, 6.186, 21.515], [7.389, 2.538, 17.462], [4.051, 7.446, 17.852], [8.24, 8.884, 15.621], [2.076, 4.23, 14.779], [7.342, 1.926, 15.567], [0.859, 2.249, 15.022], [4.998, 4.04, 14.143], [5.872, 6.402, 17.913], [5.514, 5.917, 16.023], [7.556, 5.212, 17.74], [3.832, 9.146, 15.503], [9.106, 1.169, 15.584], [3.137, 8.379, 11.44], [2.261, 10.047, 19.299], [3.995, 2.196, 17.774], [0.574, 6.228, 14.68], [7.26, 5.818, 14.408], [7.562, 10.476, 17.645], [0.539, 7.634, 17.678], [2.288, 0.602, 15.844]]}, "run_times": ["melt and quench of 2 cells with the learned potential PET-MAD, 64 runs (162 atoms): 2,131 to 4,715 s each on 4 vCPUs (AMD EPYC, Intel Xeon).", "r²SCAN relaxation, 127 runs (162 atoms): 116 to 2,075 s each on 16 vCPUs (AMD EPYC, Intel Xeon).", "HSE06 single point, 3 runs (162 atoms): 518 to 958 s each on 16 vCPUs (AMD EPYC)."]}